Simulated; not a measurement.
{"formula": "ScCuSi2", "space_group": "Cmcm", "property": "relaxed structure and formation energy", "method": {"name": "r²SCAN", "program": "dft", "known_error": "On alloys and other crystals with few anions or none in our tests, it missed measured formation enthalpies by 0.05 eV per atom and volumes by 1.5% on average. Its competing phases and elements may have used any of our builds. Put on one zero, their energies agreed within 0.13 meV per atom in nine of ten, but about one magnetic run in fifty ended in another state."}, "notes": ["A learned potential took the relaxation's first steps, and DFT finished it. No distortion of lower symmetry was looked for, except any that an order of spins or orbitals brings, so the crystal may be unstable against one.", "The hull is built from a list of measured and predicted phases of these elements, in the same method. Most of those were relaxed by a learned potential and then loosely by DFT, which in a few left the potential's cell as it was.", "In our tests the cohesive energies of 22 transition metals missed by 0.4 eV per atom on average, and a compound carries its elements' errors in proportion.", "The states at the Fermi level are averaged over about 0.1 eV.", "A label such as Si1 counts that element's sites, in the structure's order.", "The formation energy is relative to hcp Sc (ferromagnetic in r²SCAN, unlike the real metal; the moments lower that metal by about 40 meV per Sc atom), fcc Cu and diamond Si.", "Our list of phases has no other structure of this formula, so none was compared."], "values": {"formation_energy_eV_per_atom": -0.483, "energy_above_hull_meV_per_atom": 74, "cohesive_energy_eV_per_atom": 4.8, "band_gap_eV": 0.0, "states_at_fermi_level_per_eV_per_atom": 0.22, "unenhanced_sommerfeld_coefficient_mJ_per_K2_per_mol_of_atoms": 0.51, "density_g_per_cm3": 4.44, "volume_Å3_per_atom": 15.38, "magnetic_order": "none", "dimensions_of_bonding": 3, "is_polar": false, "nearest_neighbours_Å": {"Si–Si": 2.26, "Cu–Si": 2.32, "Sc–Si": 2.92}, "neighbours": {"Sc": "10 Si (4 at 2.92, 2 at 2.93 and 4 at 2.97 Å) and 4 Cu (2 at 3.13 and 2 at 3.21 Å)", "Cu": "4 Si (2 at 2.32 and 2 at 2.35 Å), 4 Cu at 2.72 Å and 4 Sc (2 at 3.13 and 2 at 3.21 Å) [distorted cuboctahedron]", "Si1": "1 Si at 2.26 Å, 4 Cu (2 at 2.32 and 2 at 2.35 Å) and 4 Sc at 2.97 Å", "Si2": "3 Si (1 at 2.26 and 2 at 2.28 Å) and 6 Sc (4 at 2.92 and 2 at 2.93 Å)"}, "shortest_distances_of_other_pairs_Å": {"Sc–Sc": 3.77}, "lowest_mixture_of_other_formulas": [{"formula": "Sc3Cu4Si4", "space_group": "Immm", "share_of_atoms": 0.688, "formation_energy_eV_per_atom": -0.652, "structure_is_from": "the Materials Project"}, {"formula": "Si", "share_of_atoms": 0.188}, {"formula": "ScSi", "space_group": "Cmcm", "share_of_atoms": 0.125, "formation_energy_eV_per_atom": -0.87, "structure_is_from": "the Materials Project"}], "energy_above_that_mixture_meV_per_atom": 74}, "structure": {"cell": {"a": 3.77, "b": 16.708, "c": 3.906}, "sites": [["Sc", "4c", 0, 0.0989, 0.25], ["Cu", "4c", 0, 0.7484, 0.25], ["Si", "4c", 0, 0.3296, 0.25], ["Si", "4c", 0, 0.465, 0.25]], "relaxed_in": "r²SCAN", "before_relaxation": {"source": "a calculated one from the Alexandria database", "space_group": "Cmcm", "cell": {"a": 3.78, "b": 16.849, "c": 3.925}, "sites": [["Sc", "4c", 0, 0.0982, 0.25], ["Cu", "4c", 0, 0.748, 0.25], ["Si", "4c", 0, 0.3303, 0.25], ["Si", "4c", 0, 0.465, 0.25]]}}, "notes_on_the_results": {"notes": ["No lower state came from starting with parallel spins.", "Its electrons could fill whole bands, but these overlap the next by at least 1.15 eV."]}, "run_times": {"relaxation_and_ground_state": ["The learned potential PET-MAD, first guess at the structure, which DFT may not use (8 atoms): 11 s on 4 vCPUs (Intel Xeon).", "r²SCAN single point, 5 runs (8 atoms): from 9 s (72 k-points, spin-polarised) to 15 s (720 k-points) on 4 vCPUs (AMD EPYC), summing to 59 s.", "r²SCAN relaxation, 2 runs (8 atoms): 8 s (320 k-points, 5 steps) and 11 s (720 k-points, 4 steps) on 16 vCPUs (AMD EPYC).", "r²SCAN single point with band energies (8 atoms, 384 k-points, bands at 334 k-points): 8 s on 16 vCPUs (AMD EPYC).", "Together these used 12 vCPU-minutes."]}}